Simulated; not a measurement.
{"defect": "a vacancy of O", "place": "4.2 Å into the amorphous SiO₂ from interface 1, strained Si₀.₇₅Ge₀.₂₅(001) under SiO₂", "stack": "SiO₂ on strained Si₀.₇₅Ge₀.₂₅(001)", "series": ["the O vacancy in a stack of SiO₂ on strained Si₀.₇₅Ge₀.₂₅(001), by its depth at interface 1, strained Si₀.₇₅Ge₀.₂₅(001) under SiO₂"], "model": "The clean cell has 208 atoms and is 10.9 × 10.9 Å in the plane. It repeats 18 Å of Si₀.₇₅Ge₀.₂₅ and 12 Å of amorphous SiO₂, with no vacuum. In the plane the Si₀.₇₅Ge₀.₂₅ has r²SCAN's lattice constant of Si (a = 5.444 Å). The alloy is ordered, but its atoms that bond to the film's anions are all Si, and so are those that bear H. Its band edges are those of a 16-atom cell of another order, which in r²SCAN lay within 0.06 eV (about 10% of the gap) of the mean of six random 64-atom ones. The film is one small, fully bonded network of about 2.2 g/cm³, which stands in for the glass. The channel's atoms with one, two and three bonds to O number 2, 5 and 2 at interface 1, and 2, 5 and 0 at interface 2. The cell has the bonds of a model of SiO₂ on Si(001). That is one of 48 networks that were annealed by switching bonds under a model of springs, with six H atoms on chosen sorts of site. The learned potential PET-MAD relaxed the lowest, and r²SCAN chose among eight for a low energy, a clean gap, a small field in the channel and a usual density. The cell was aged until 47 anneals and pushes with PET-MAD proposed nothing that r²SCAN put 0.01 eV lower. r²SCAN then relaxed its atoms and its period. A real interface has many local structures, and this is only one. The disorder of so small a cell leaves a built-in field of about 0.5 V/nm in the film, in HSE06, which shifts its levels with depth. The alloy's order has two planes of pure Si and two of half Ge in turn, which a trend with depth will follow. The three planes beside interface 2 have no Ge.", "method": "Plane-wave PAW DFT in our DFT code, with waves that fade out about a cutoff of 510 eV and end at 561, the one k-point (¼, ¼, ¼) and 0.01 eV of Gaussian smearing. The meta-GGA r²SCAN and the screened hybrid HSE06 each relaxed all the atoms, at a fixed lattice. The learned potential PET-MAD, which knows no charge, relaxed 48 starts near this site and proposed 14 forms. Rough neutral single points, and then the relaxed states' orbitals, suggested which charges could be stable with the Fermi level between about -1.6 and 2.5 eV on HSE06's scale below. No charge past ±4 was tried, nor past ±2 in a cell that differs from the clean one only by an O atom or an added H. r²SCAN relaxed the likeliest forms, and some that were built by rule, with the charge +2, +1 or 0. In each charge that it held, it also relaxed any new form among the lowest two that another learned potential found from those forms and 32 or more distortions. That search had two rounds, whose starts and forms are counted together, repeats included. The second had more and other distortions, and handed up to twice as many forms to r²SCAN. HSE06 relaxed the lowest of them and further starts, with the charge 0. Each charge's lowest state was then solved again, in every functional, with a free spin and a search for lower electronic states. A charge counts only if it stays at the defect. Its periodic images are removed by this study's own solution of Komsa and Pasquarello's model, with a Gaussian charge and a fitted dipole between layers of calculated permittivity, lined up at the far atoms. As a check, HSE06 relaxed each state again in a cell of twice the area, without that search. A layer's band edges are calculated apart, in the same functional on a k-mesh, and lined up by the potential at its inner atoms. They are the bulk material's, and lack a thin layer's confinement, though a monolayer's are those of the lone sheet. A crystal's have r²SCAN's shift from spin–orbit coupling, which nothing else has, and a glass's lie in the tails of its bands. No energy has vibrations or temperature.", "known_errors": "Against 10 measured levels of dangling bonds at Si and SiC under SiO₂, HSE06 was 0.58 eV off on average (28% of the gap). That failed our check, as it did no better between like cases than predicting no change. On Si its +1/0 levels were on average 0.31 eV too low (28%), and its 0/−1 levels 0.13 eV too high (12%). On SiC those of a C adatom over a second-layer C, which may not be the measured centre, were 2.01 eV too high (62%). Against 46 measured levels of main-group defects in bulk crystals, placed in the middle of such stacks' channels, HSE06 gave a value for 43, and was 0.13 eV off on average (7% of the gap). That missed our marks, but beat predicting no change between like cases. Against 24 measured levels of transition metals placed likewise, HSE06 was 0.18 eV off on average (13% of the gap). That passed our check. Against 9 measured levels in insulators, which are less surely assigned, HSE06 gave a value for 7, and was 0.54 eV off on average (8% of the insulator's calculated gap), mostly too low. That missed our marks, but beat predicting no change between like cases. Against 36 measured valence offsets at insulators, HSE06 was 0.73 eV off on average (36% of their size), mostly too low. That missed our marks, but beat predicting no change between like cases. HSE06's isotropic hyperfine couplings were a median of 22% from 9 measured ones. That missed our marks, but beat predicting no change between like cases. A 4×4 k-mesh moved r²SCAN's formation energies of seven defects by up to 0.03 eV (about 1%) in a stack on Si that is 12 Å wide, and a Si vacancy's by 0.18 eV (about 5%) in one of 11 Å. The search for forms had one round unless the method says two, and it can miss a lower one, above all in a glass. After one round, a harder search put some charge over 0.1 eV lower in r²SCAN in 18 of 70 random defects, by 0.55 eV on average (19% of those formation energies) and up to 1.3. After two, a third round did so in 8 of 50 others, by 0.47 eV on average (23% of those formation energies) and up to 1.0. A state with fewer than two unpaired electrons had our DFT code's light search for lower electronic states, and its standard one lowered none of 180 such states. In 139 defects, VASP's r²SCAN levels on the same structures differed by 0.02 eV on average (0.8% of the first layer's HSE06 gap).", "notes": ["Other charges were tried only in r²SCAN, which gave none that HSE06 took up. This cell can't show a shallow level.", "The defect may have further levels in its own layer's wider gap, since a charge whose orbital lies in the bands of Si₀.₇₅Ge₀.₂₅ can't be kept on it here."], "conventions": "Edges, levels and orbitals count from each functional's own valence edge of Si₀.₇₅Ge₀.₂₅, where that layer comes nearest to the defect. A formation energy has the Fermi level there, and exchanges atoms with O₂ molecules. Atoms keep their numbers in the clean stack. The near atoms' places count from the defect's centre, with z across the layers. Each is at its periodic image nearest that, so a bond may cross the cell's edge. An IAO charge is an atom's charge in our DFT code's intrinsic atomic orbitals.", "the_site_in_the_clean_stack_in_HSE06": {"atoms": [{"atom": "O198", "bonds_angstrom": ["Si 1.609", "Si 1.611"], "bond_angles_degrees": [147.4], "iao_charge": -0.93}], "distances_between_its_neighbours_angstrom": [3.09]}, "band_edges_eV": {"HSE06": {"Si₀.₇₅Ge₀.₂₅": {"valence": 0.0, "conduction": 0.91}, "amorphous SiO₂": {"valence": -3.99, "conduction": 3.48}}, "HISS": {"Si₀.₇₅Ge₀.₂₅": {"valence": 0.0, "conduction": 1.17}, "amorphous SiO₂": {"valence": -4.51, "conduction": 4.03}}, "TASK": {"Si₀.₇₅Ge₀.₂₅": {"valence": 0.0, "conduction": 0.84}, "amorphous SiO₂": {"valence": -3.8, "conduction": 4.7}}, "r²SCAN": {"Si₀.₇₅Ge₀.₂₅": {"valence": 0.0, "conduction": 0.57}, "amorphous SiO₂": {"valence": -3.39, "conduction": 2.97}}, "G₀W₀ from HSE06, in the bulk crystal, on HSE06's scale, with no like correction to the defect's levels": {"known_error": "G₀W₀'s edges aren't shown to be better than the hybrids'. It has no vertex terms or vibrations, its gap of Si is 1.41 eV, or 26% over the 1.12 measured at room temperature, and a start from r²SCAN made seven crystals' gaps 6 to 15% narrower.", "Si₀.₇₅Ge₀.₂₅": {"valence": -0.55, "conduction": 0.63}}}, "lowest held charges as the Fermi level rises through the gap of Si₀.₇₅Ge₀.₂₅": {"HSE06": ["0"], "HISS": ["0"], "TASK": ["0"], "r²SCAN": ["0"]}, "charge_states": [{"charge": "0", "formation_energy_eV": {"HSE06": 5.37, "HISS": 5.8, "r²SCAN": 5.52}, "in_HSE06": {"net_spin_moment_mu_B": 0, "atoms": [{"atom": "Si117", "bonds_angstrom": {"O183": 1.628, "O206": 1.638, "O200": 1.642, "Si137": 2.421}, "bond_angles_degrees": [103.7, 104.6, 106.6, 107.8, 109.2, 123.9], "iao_charge": 1.38, "iao_charge_in_the_clean_stack": 1.83}, {"atom": "Si137", "bonds_angstrom": {"O193": 1.636, "O201": 1.64, "O153": 1.641, "Si117": 2.421}, "bond_angles_degrees": [94.0, 104.7, 109.7, 112.0, 112.3, 123.9], "iao_charge": 1.4, "iao_charge_in_the_clean_stack": 1.85}], "distances_across_the_defect_angstrom": {"Si117–Si137": 2.42}, "new_bonds_angstrom": {"Si117–Si137": 2.42}, "largest_move_of_a_host_atom_angstrom": {"within 5 Å": 0.36, "beyond": 0.31}, "included_correction_for_periodic_images_eV": 0.0, "near_atoms_angstrom": {"Si117": [-0.65, 0.86, -0.72], "Si137": [1.23, -0.41, 0.15], "O183": [-2.2, 0.53, -0.37], "O193": [1.14, -1.98, 0.6], "O153": [1.96, 0.35, 1.41], "O201": [2.1, -0.28, -1.24], "O206": [-0.32, 2.41, -0.32], "O200": [-0.59, 0.78, -2.36], "O168": [-1.94, -1.45, 1.2], "Si126": [-3.05, -0.61, 0.38], "Si119": [-1.57, -1.59, 2.76], "Si132": [0.61, -3.16, 1.59], "O164": [-1.39, -0.12, 3.38], "O180": [-0.21, -2.45, 2.79], "Si125": [2.47, -0.66, -2.79], "Si135": [0.2, 3.68, -1.2], "Si105": [-0.13, 1.83, -3.54]}}, "change of HSE06's formation energy in a cell of twice the area, eV": 0.0, "higher_forms_without_the_electronic_search": {"r²SCAN": [{"eV_higher": 1.25, "net_spin_moment_mu_B": 0, "new_bonds_angstrom": {"Si100–O200": 1.65, "Si105–Si117": 2.44, "Si117–Si137": 2.42}, "broken_bonds_angstrom": {"Si100–Si105": 2.97, "Si117–O200": 3.35}}]}}], "to_add_to_HSE06's_formation_energies_eV": {"with O from amorphous SiO₂ that is in equilibrium with the element Si": -4.29}, "charges_tried_and_not_held": {"r²SCAN": {"+2": "a hole lay in the stack's own filled states, wholly or in part"}}, "agreement_of_the_functionals": {"formation_energies_of_one_sign": "1 of 1"}, "run_times": ["r²SCAN relaxation in our DFT code, 15 runs (207 to 208 atoms): 37 to 847 s each on 16 vCPUs (AMD EPYC, AMD EPYC 9755, Intel Xeon).", "search of the defect's forms with the learned potential PET-MAD, 2 runs (207 atoms): 163 to 198 s each on 16 vCPUs (Intel Xeon).", "r²SCAN single point with a search for lower states in our DFT code, 4 runs (207 to 208 atoms): 97 to 483 s each on 16 vCPUs (AMD EPYC, Intel Xeon).", "r²SCAN rough single points on the proposed forms in our DFT code, 2 runs (207 atoms): 76 to 85 s each on 16 vCPUs (Intel Xeon 6975P-C).", "relaxations with a learned potential, and not DFT, 4 runs (207 atoms): 5 to 9 s each on one shared H100.", "HSE06 relaxation in our DFT code, 2 runs (207 to 208 atoms): 221 to 471 s each on 16 vCPUs (AMD EPYC, Intel Xeon).", "HSE06 single point with a search for lower states in our DFT code (208 atoms): 34 s on one H100.", "HSE06 single point with a search for lower states in our DFT code (207 atoms): 725 s on 32 vCPUs (Intel Xeon).", "HISS single point with a search for lower states in our DFT code (207 atoms): 477 s on 32 vCPUs (AMD EPYC).", "HISS single point with a search for lower states in our DFT code (208 atoms): 58 s on one H200.", "TASK single point with a search for lower states in our DFT code, 2 runs (207 to 208 atoms): 91 to 112 s each on 16 vCPUs (AMD EPYC).", "HSE06 relaxation in our DFT code (416 atoms): 40 s on one H200.", "HSE06 relaxation in our DFT code (415 atoms): 755 s on 32 vCPUs (AMD EPYC)."]}